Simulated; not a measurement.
{"formula": "CoNpI6", "space_group": "C2/m", "property": "band gap", "method": {"name": "HSE06, without phonons or spin–orbit coupling", "program": "dft", "known_error": "We have no test on such magnets, and in our tests on four magnetic dioxides of actinides HSE06 missed the measured gap by 0.3 eV on average."}, "notes": ["Whether the gap is direct is judged in the zone of the magnetic cell, which is twice as large as the crystal's primitive cell and folds its bands.", "Spin–orbit coupling, which is left out, splits a partly filled f shell, and may change this gap markedly.", "The remaining notes are on the crystal's structure and ground state.", "A partly filled 5f shell has several states in r²SCAN, and a calculation can end in one that is up to 0.1 eV per atom above the lowest, with another gap and another ranking of the magnetic orders.", "The ground state's moments on neptunium are the spins alone, without the orbital moments that spin–orbit coupling brings. The real moments on neptunium, and their order, may be quite different, or they may vanish.", "r²SCAN puts the filled 5f levels of neptunium too high and the empty ones too low, so the real gap may be much wider than r²SCAN's, as it was by 1.5 to 2 eV in our tests of three dioxides.", "r²SCAN+U+rVV10 can choose the wrong magnetic order, or give one to a crystal that really has none."], "caution": "The crystal's structure or ground state is in some doubt; see the notes after the results.", "values": {"band_gap_eV": 1.96, "gap_type": "indirect", "least_direct_gap_eV": 2.0, "band_gap_with_spin_orbit_eV": null, "sizes_of_the_largest_moments_within_atomic_spheres_μB": {"Np": 3.13, "Co": 2.64}}, "structure": {"cell": {"a": 7.215, "b": 12.546, "c": 6.971, "beta": 90.12}, "sites": [["Co", "2a", 0, 0, 0], ["Np", "2c", 0, 0, 0.5], ["I", "4i", 0.3233, 0, 0.7654], ["I", "8j", 0.1584, 0.1614, 0.2327]], "relaxed_in": "r²SCAN+U+rVV10 (U = 2.3 eV on Co)", "starting_structure": "a calculated one from the Alexandria database"}, "ground_state": {"method": "r²SCAN+U+rVV10", "program": "dft", "energy_above_hull_meV_per_atom": 25, "band_gap_eV": 1.16, "band_gap_with_spin_orbit_eV": 1.11, "magnetic_order": "antiferromagnetic"}, "notes_on_the_results": {"notes": ["HSE06 with spin–orbit coupling isn't set up here for magnets. The change that the coupling makes in r²SCAN+U+rVV10 would leave a gap of 1.91 eV, but what it does to this partly filled shell there needn't hold in HSE06.", "The remaining notes are on the crystal's structure and ground state.", "The crystal's relaxation moved far from the starting structure.", "The crystal's structure is within 0.1 Å of space group P-31m."]}, "run_times": {"this_property": ["HSE06 single point with band energies, 2 runs (16 atoms, 12 k-points, bands at 8 k-points, spin-polarised): 13 to 20 min each on 32 vCPUs (Intel Xeon).", "PBEsol+U single point, 2 runs (16 atoms, 4 k-points, spin-polarised): 34 s to 6.4 min each on 4 vCPUs (Intel Xeon).", "PBEsol+U search for the lowest filling of the orbitals (16 atoms, 4 k-points, spin-polarised, light settings): 5.1 min on 4 vCPUs (Intel Xeon).", "Together these used 18 vCPU-hours."]}}